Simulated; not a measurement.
{"formula": "C18H24K2O8S2", "space_group": "P-1", "property": "relaxed structure and formation energy", "method": {"name": "r²SCAN+rVV10", "program": "dft", "known_error": "On molecular and organic crystals with hydrogen in our tests, none with a Hubbard U, it put 14 formation energies 0.1 eV per atom below their measured enthalpies, and made volumes 5% too small, on average. Its competing phases and elements may have used one too. Put on one zero, their energies agreed within 0.13 meV per atom in nine of ten, but about one magnetic run in fifty ended in another state."}, "notes": ["The hull is built from a list of measured and predicted phases of these elements, in the same method. Most of those were relaxed by a learned potential and then loosely by DFT, which in a few left the potential's cell as it was.", "The formation energy leaves out zero-point energy, which matters with so much hydrogen.", "An organic compound can lie far above the hull and still keep, since its bonds change only over high barriers.", "The groups are judged by their atoms' distances, and leave out bonds to metals.", "A label such as H1 counts that element's sites, in the structure's order.", "The formation energy is relative to bcc K, H₂ molecules, graphite, O₂ molecules and orthorhombic S₈.", "Our list of phases has no other structure of this formula, so none was compared.", "The gap in r²SCAN+rVV10 is typically 20 to 30% too narrow, by our tests."], "caution": "Some of these results are doubtful; see the notes after them.", "structure": {"cell": {"a": 5.553, "b": 6.582, "c": 14.994, "alpha": 82.24, "beta": 81.72, "gamma": 74.7}, "sites": [["K", "2i", 0.1575, 0.2075, 0.4915], ["H", "2i", 0.0628, 0.4457, 0.2459], ["H", "2i", 0.024, 0.6665, 0.0884], ["H", "2i", 0.0977, 0.9478, 0.3143], ["H", "2i", 0.2461, 0.2698, 0.1057], ["H", "2i", 0.2601, 0.0286, 0.0063], ["H", "2i", 0.2457, 0.6562, 0.9926], ["H", "2i", 0.2794, 0.7699, 0.3672], ["H", "2i", 0.2982, 0.0999, 0.8424], ["H", "2i", 0.3466, 0.7321, 0.1802], ["H", "2i", 0.4509, 0.4892, 0.1333], ["H", "2i", 0.4834, 0.9243, 0.7059], ["H", "2i", 0.4355, 0.2935, 0.9186], ["C", "2i", 0.0133, 0.9254, 0.8792], ["C", "2i", 0.0183, 0.6701, 0.7755], ["C", "2i", 0.0848, 0.2289, 0.1468], ["C", "2i", 0.0958, 0.9688, 0.0356], ["C", "2i", 0.1844, 0.7277, 0.0564], ["C", "2i", 0.2193, 0.9786, 0.8248], ["C", "2i", 0.2242, 0.7244, 0.7234], ["C", "2i", 0.3253, 0.8793, 0.7476], ["C", "2i", 0.397, 0.6604, 0.1163], ["O", "2i", 0.191, 0.9201, 0.3659], ["O", "2i", 0.2045, 0.4685, 0.6087], ["O", "2i", 0.337, 0.7913, 0.5511], ["O", "2i", 0.3813, 0.4943, 0.3674], ["S", "2i", 0.3554, 0.611, 0.6211]], "relaxed_in": "r²SCAN+rVV10", "before_relaxation": {"source": "a measured one from the Crystallography Open Database", "space_group": "P-1", "cell": {"a": 5.874, "b": 6.568, "c": 15.234, "alpha": 84.27, "beta": 83.77, "gamma": 76.52}, "sites": [["K", "2i", 0.1756, 0.2079, 0.4885], ["H", "2i", 0.0361, 0.424, 0.2493], ["H", "2i", 0.041, 0.6728, 0.0825], ["H", "2i", 0.0835, 0.9283, 0.3335], ["H", "2i", 0.2003, 0.2542, 0.1201], ["H", "2i", 0.2195, 0.0235, 0.0172], ["H", "2i", 0.228, 0.6691, 0.9967], ["H", "2i", 0.2751, 0.789, 0.3594], ["H", "2i", 0.2801, 0.0957, 0.8476], ["H", "2i", 0.3213, 0.7243, 0.1713], ["H", "2i", 0.4207, 0.5161, 0.1192], ["H", "2i", 0.4448, 0.9347, 0.7183], ["H", "2i", 0.4933, 0.2743, 0.9133], ["C", "2i", 0.0244, 0.9333, 0.8779], ["C", "2i", 0.0286, 0.6828, 0.7708], ["C", "2i", 0.0685, 0.2183, 0.1527], ["C", "2i", 0.0804, 0.9636, 0.037], ["C", "2i", 0.1723, 0.7305, 0.0533], ["C", "2i", 0.2142, 0.9908, 0.8279], ["C", "2i", 0.2203, 0.7405, 0.7232], ["C", "2i", 0.3135, 0.8946, 0.7517], ["C", "2i", 0.3749, 0.6691, 0.114], ["O", "2i", 0.1756, 0.8989, 0.3731], ["O", "2i", 0.1932, 0.4959, 0.6038], ["O", "2i", 0.3407, 0.8062, 0.5576], ["O", "2i", 0.417, 0.4813, 0.3627], ["S", "2i", 0.3436, 0.628, 0.6229]]}}, "values": {"formation_energy_eV_per_atom": -0.493, "energy_above_hull_meV_per_atom": 119, "cohesive_energy_eV_per_atom": 4.67, "band_gap_eV": 4.31, "gap_is_direct": false, "least_direct_gap_eV": 4.34, "density_g_per_cm3": 1.63, "volume_Å3_per_atom": 9.64, "magnetic_order": "none", "covalent_groups_of_non_metals_per_formula_unit": {"C18H20O6S2": 1, "H2O": 2}, "dimensions_of_bonding": 3, "is_polar": false, "nearest_neighbours_Å": {"H–O": 0.96, "H–C": 1.08, "C–C": 1.39, "O–S": 1.46, "K–O": 2.7}, "neighbours": {"K": "8 O at 2.70 to 2.93 Å", "H1, H2, H4, H5, H6, H8, H9, H10, H11 and H12": "1 C at 1.08 to 1.10 Å", "H3": "1 O at 0.96 Å", "H7": "1 O at 0.98 Å, facing 1 O at 1.75 Å (O–H···O 169°)", "C1": "3 C (1 at 1.39, 1 at 1.40 and 1 at 1.51 Å)", "C2, C3, C6 and C8": "1 H at 1.08 to 1.09 Å and 2 C at 1.39 to 1.40 Å (C–C–C 119 to 121°)", "C4": "1 H at 1.10 Å and 3 C (1 at 1.51, 1 at 1.54 and 1 at 1.56 Å)", "C5": "2 H at 1.09 and 1.10 Å (106° apart) and 2 C at 1.52 and 1.54 Å (C–C–C 113°)", "C7": "2 C at 1.39 and 1.40 Å (121° apart) and 1 S at 1.77 Å", "C9": "3 H at 1.09 Å and 1 C at 1.52 Å", "O1": "2 H at 0.96 and 0.98 Å (105° apart) and 2 K at 2.80 and 2.86 Å (K–O–K 78°)", "O2": "1 S at 1.46 Å and 2 K at 2.70 and 2.93 Å", "O3": "1 S at 1.47 Å and 3 K (1 at 2.73, 1 at 2.79 and 1 at 2.91 Å)", "O4": "1 S at 1.47 Å and 1 K at 2.86 Å", "S": "3 O (1 at 1.46 and 2 at 1.47 Å) and 1 C at 1.77 Å"}, "shortest_distances_of_other_pairs_Å": {"K–K": 3.58}, "lowest_mixture_of_other_formulas": [{"formula": "H2O", "space_group": "R-3", "share_of_atoms": 0.444, "formation_energy_eV_per_atom": -1.067, "structure_is_from": "the Materials Project"}, {"formula": "C", "share_of_atoms": 0.306}, {"formula": "CH4", "space_group": "I-43m", "share_of_atoms": 0.139, "formation_energy_eV_per_atom": -0.258, "structure_is_from": "the Materials Project"}, {"formula": "KSH", "space_group": "P2_1/m", "share_of_atoms": 0.111, "formation_energy_eV_per_atom": -0.92, "structure_is_from": "the Materials Project"}], "energy_above_that_mixture_meV_per_atom": 119}, "measured": ["Measured at 298 K: a = 5.874 Å, b = 6.568 Å, c = 15.234 Å, α = 84.27°, β = 83.77° and γ = 76.52° (Orola et al., Acta Crystallographica E, 2008; COD 2218933). The relaxed volume is 8.1% smaller. In the measured cell, the relaxed fractional coordinates put every atom but H within 0.22 Å of its measured place, and every H within 0.36 Å. A measured place of H is often rough, above all where it was found with X-rays, which hardly see H and put it too near the atom that it is bonded to."], "notes_on_the_results": {"notes": ["DFT reaches this structure both by itself and after a learned potential has taken the relaxation's first steps. No distortion of lower symmetry was looked for, except any that an order of spins or orbitals brings, so the crystal may be unstable against one.", "Its volume ends 8% smaller than in the measured structure from which it began.", "No moments survive from a start with parallel spins.", "The band gap is indirect, from Γ to the zone-boundary point k = (0.5, 0, 0). The least direct gap lies at the zone-boundary point k = (0.5, 0.5, 0). Here k is in the reciprocal axes of the conventional cell."]}, "run_times": {"relaxation_and_ground_state": ["The learned potential PET-MAD, first guess at the structure, which DFT may not use (54 atoms): 36 s on 4 vCPUs (AMD EPYC).", "r²SCAN+rVV10 single point, 3 runs (54 atoms): from 15 s (18 k-points, spin-polarised) to 20 s (84 k-points) on 16 vCPUs (AMD EPYC), summing to 52 s.", "r²SCAN+rVV10 relaxation, 3 runs (54 atoms): from 9 s (12 k-points, 2 steps) to 26 s (24 k-points, 10 steps) on 16 vCPUs (AMD EPYC), summing to 59 s.", "r²SCAN+rVV10 single point with band energies, 2 runs (54 atoms, 24 k-points): 18 s (bands at 51 k-points) and 19 s (bands at 83 k-points) on 16 vCPUs (AMD EPYC).", "Together these used 42 vCPU-minutes."]}}